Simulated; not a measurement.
{"formula": "CsH2PO2", "space_group": "Pnma", "property": "Seebeck coefficient against doping and temperature", "of": {"carriers": "holes"}, "method": {"name": "Boltzmann equation at a constant relaxation time, on HSE06's bands with spin–orbit coupling, as our own script fitted them to its levels and r²SCAN's", "program": "The DFT code and BoltzTraP2 26.3.1", "known_error": "In our only tests with gaps over 1 eV in r²SCAN, on three oxides and TiCoSb, whose gaps reach 2.2 eV, it fell short of all 14 measured coefficients, typically by a third. Our checks add no k-points between the lines that a note describes, so a value can occasionally be off by several times what they show, above all where many bands cross near an edge, as in a supercell."}, "notes": ["Each mass is that of one parabolic band with as many holes and the same conductivity or Seebeck coefficient.", "The values without an axis are for grains of all orientations side by side.", "While one sign of carrier conducts, the coefficient depends on how the relaxation time changes with energy, and not on its length. The second set of values has scattering in proportion to the density of states, which in doped crystals missed measurements by more, nearly always falling short, and sometimes had the wrong sign.", "Doping only moves the Fermi level in the static crystal's bands, which is crude at 10²¹ per cm³. Phonon drag and polarons are left out, and whether the crystal can be so doped or so heated isn't calculated.", "The remaining notes are on the crystal's structure and ground state.", "The gap in r²SCAN is typically 20 to 30% too narrow, by our tests."], "caution": "Some of these results are doubtful; see the notes after them.", "structure": {"cell": {"a": 8.386, "b": 6.719, "c": 7.878}, "sites": [["Cs", "4c", 0.1317, 0.25, 0.1393], ["H", "4c", 0.2456, 0.25, 0.551], ["H", "4c", 0.4833, 0.25, 0.9424], ["P", "4c", 0.1167, 0.25, 0.6693], ["O", "8d", 0.1194, 0.057, 0.766]], "relaxed_in": "r²SCAN", "starting_structure": "a measured one from the Crystallography Open Database"}, "values": {"net_doping_per_cm3": [1e+18, 1e+19, 1e+20, 1e+21], "seebeck_coefficient_microvolt_per_K": {"300 K": [760, 562, 364, 166], "600 K": [807, 608, 410, 210], "900 K": [830, 632, 433, 233]}, "seebeck_coefficient_with_scattering_by_density_of_states_microvolt_per_K": {"300 K": [742, 544, 347, 154], "600 K": [803, 604, 406, 208], "900 K": [837, 638, 440, 242]}, "seebeck_coefficient_by_axis_microvolt_per_K": {"a": {"300 K": [768, 569, 371, 172], "600 K": [809, 610, 412, 211], "900 K": [827, 628, 430, 229]}, "b": {"300 K": [745, 546, 348, 147], "600 K": [793, 594, 396, 197], "900 K": [826, 627, 429, 230]}, "c": {"300 K": [744, 545, 347, 154], "600 K": [822, 623, 425, 231], "900 K": [864, 666, 467, 271]}}, "conductivity_over_relaxation_time_1e18_per_ohm_m_s": {"300 K": [0.0044, 0.044, 0.43, 4.0], "600 K": [0.0032, 0.032, 0.32, 3.0], "900 K": [0.0025, 0.025, 0.25, 2.4]}, "conductivity_over_relaxation_time_by_axis_1e18_per_ohm_m_s": {"a": {"300 K": [0.0091, 0.09, 0.9, 8.6], "600 K": [0.0069, 0.069, 0.68, 6.5], "900 K": [0.0054, 0.054, 0.54, 5.1]}, "b": {"300 K": [0.0029, 0.029, 0.29, 2.5], "600 K": [0.0019, 0.019, 0.18, 1.7], "900 K": [0.0014, 0.014, 0.14, 1.3]}, "c": {"300 K": [0.0012, 0.012, 0.11, 1.0], "600 K": [0.00083, 0.0083, 0.082, 0.77], "900 K": [0.00073, 0.0073, 0.073, 0.71]}}, "fermi_level_below_the_valence_band_top_eV": {"300 K": [-0.18, -0.12, -0.06, 0.01], "600 K": [-0.4, -0.28, -0.16, -0.03], "900 K": [-0.63, -0.45, -0.28, -0.09]}, "conductivity_mass_in_electron_masses": {"300 K": [6.4, 6.4, 6.5, 7.0], "600 K": [8.8, 8.8, 8.9, 9.5], "900 K": [11, 11, 11, 12]}, "seebeck_mass_in_electron_masses": {"300 K": [7.9, 7.9, 7.8, 7.1], "600 K": [5.7, 5.7, 5.6, 5.2], "900 K": [4.5, 4.5, 4.5, 4.2]}, "highest_power_factor_over_relaxation_time_1e10_W_per_m_K2_s": {"300 K": 11, "600 K": 13, "900 K": 13}, "doping_at_that_power_factor_per_cm3": {"300 K": 8e+20, "600 K": 1e+21, "900 K": 1e+21}, "seebeck_coefficient_at_that_power_factor_microvolt_per_K": {"300 K": 185, "600 K": 210, "900 K": 233}, "gap_of_these_bands_eV": 6.75}, "ground_state": {"method": "r²SCAN", "program": "dft", "energy_above_hull_meV_per_atom": 41, "magnetic_order": "none"}, "notes_on_the_results": {"notes": ["The holes are so heavy that they may hop rather than move in bands, which the calculation assumes.", "The bands are r²SCAN's, corrected by a fit to HSE06's own levels at 36 k-points. Near the edges the fit misses a point that is left out of it by about 4 meV, on average.", "The bands have a gap of 6.75 eV, against a gap of 5.77 eV in r²SCAN with spin–orbit coupling.", "Within 0.3 eV of their top, the valence bands have maxima at the zone-boundary point k = (0, 0.5, 0.5) (one valley, shared by 2 bands), at the zone-boundary point k = (0.5, 0, 0) (one valley, 0.12 eV lower), at Γ (one valley, 0.15 eV lower) and at the zone-boundary point k = (0.5, 0.5, 0.5) (one valley, 0.18 eV lower). Here k is in the reciprocal axes of the conventional cell. Valleys with a barrier of under 15 meV between them count as one. Where two bands cross, the interpolation can make the crossing look like a valley.", "The sums count the calculated bands' states within 1.2 eV of the band edges, with BoltzTraP2's limit on the Fermi function's argument (fd._FD_XMAX) set to 60. For the second set, our script finds the mean squared velocity at each energy in bins of 0.005 meV, on up to eight randomly shifted k-meshes.", "BoltzTraP2 interpolated the bands from 423 k-points that symmetry leaves distinct, and misses further points near the edges by about 1 meV. The crystal's lattice planes lie up to 8.4 Å apart, so each k-point near a band edge was put on a line of 12 across the zone, at right angles to those planes. As a check, the sums were repeated with lines of half as many, and with a Fourier series that is smoother from one line to the next, each time with other random shifts. That changes the given tables of Seebeck coefficients and conductivities by 3% or less, with a coefficient's size taken as at least 86 μV/K and at most 500.", "The highest power factor is sought among the dopings of 10¹⁷ to 10²¹ per cm³ that give the coefficient the carriers' own sign, and leave the Fermi level within 0.5 eV of the gap. At 600 and 900 K it is still rising at one of those limits."]}, "run_times": {"this_property": ["r²SCAN+SOC single point with band energies, 6 runs (24 atoms, 24 k-points): from 12 s (bands at 5 k-points) to 66 s (bands at 94 k-points) on 16 vCPUs (AMD EPYC), summing to 3.0 min.", "Gaussian-process model of a hybrid's correction to the bands, 3 runs: 1 s each on 4 vCPUs (AMD EPYC), summing to 3 s.", "HSE06+SOC single point with band energies, 2 runs (24 atoms, 12 k-points, light settings): 2.0 min (bands at 12 k-points) and 3.3 min (bands at 18 k-points) on 16 vCPUs (AMD EPYC).", "r²SCAN+SOC single point with band energies, 3 runs (24 atoms, 24 k-points): from 2.8 min to 4.9 min (both of those: bands at 104 k-points) on 16 vCPUs (Intel Xeon), summing to 11 min.", "BoltzTraP2, band interpolation and Boltzmann transport, 3 runs (24 atoms, 24 bands): from 19 s (423 irreducible k-points) to 22 s (285 irreducible k-points) on 4 vCPUs (Intel Xeon), summing to 63 s.", "BoltzTraP2, band interpolation and search for valleys (24 atoms, 24 bands, 118 irreducible k-points): 2 s on 4 vCPUs (Intel Xeon).", "Together these used 5.2 vCPU-hours."]}}